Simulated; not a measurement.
{"formula": "FeOTe", "space_group": "Pmma", "property": "phonon spectrum", "method": {"name": "harmonic phonons by finite displacements in r²SCAN+rVV10", "program": "Our DFT code for the forces and phonopy 4.13 for the interpolation, with our own scripts for the force constants and sums", "known_error": "In our tests of r²SCAN, 11 of 136 crystals with a measured structure had an imaginary mode, and in 7 crystals whose lowest mode was at 20i to 73i cm⁻¹, VASP's lay within 9 cm⁻¹ of it."}, "notes": ["The force constants are from frozen waves at 8 distinct wavevectors, on a superlattice that is at least 7 Å across.", "The electrons are smeared by 0.15 eV, which weakens any anomaly that comes from the Fermi surface.", "The zone's boundary is listed only where a wave doubles the cell.", "The k-points can move a metal's low modes far: in our tests a denser mesh raised one by half in one metal, and made a large imaginary one real in another.", "The dispersion's lines are in the reciprocal axes of the conventional cell, and run from Γ up to the wave that doubles the primitive cell. A point with * is interpolated, which is least sure for the lowest branches, and can make a real mode imaginary. On a superlattice under 10 Å across, a low mode with * can be off by half or more, as one was in our test of HfVGe.", "A negative frequency is an imaginary one.", "Wavevectors q are in the reciprocal axes of the conventional cell.", "The values leave out spin–orbit coupling.", "The remaining notes are on the crystal's structure and ground state.", "Without a U, r²SCAN+rVV10 can turn an insulating oxide or halide with moments into a metal.", "r²SCAN+rVV10 can give a metal moments that are too large, or that the real one lacks, and can choose the wrong order."], "caution": "Some of these results are doubtful; see the notes after them.", "values": {"has_imaginary_modes": true, "most_imaginary_frequency_cm-1": -132, "most_imaginary_at": "q = (1/2, 1/2, 1/2)", "highest_frequency_cm-1": 550, "optical_frequencies_at_gamma_cm-1": [-95, 76, 78, 80, 94, 128, 157, 160, 186, 196, 257, 266, 338, 450, 549], "frequencies_at_zone_boundary_cm-1": {"q = (1/2, 1/2, 1/2)": [-132, -132, 54, 54, 80, 80, 100, 100, 144, 144, 151, 151, 245, 245, 329, 329, 504, 504], "q = (0, 1/2, 0)": [-94, 43, 48, 70, 72, 99, 100, 119, 123, 156, 160, 185, 195, 262, 300, 338, 451, 550], "q = (1/2, 1/2, 0)": [-89, -89, 108, 108, 112, 112, 120, 120, 143, 143, 162, 162, 174, 174, 268, 268, 507, 507], "q = (1/2, 0, 1/2)": [-85, -85, 56, 56, 80, 80, 88, 88, 117, 117, 153, 153, 252, 252, 327, 327, 501, 501], "q = (1/2, 0, 0)": [40, 40, 66, 66, 115, 115, 118, 118, 141, 141, 154, 154, 173, 173, 252, 252, 505, 505], "q = (0, 0, 1/2)": [74, 76, 100, 116, 120, 120, 128, 128, 147, 149, 250, 252, 255, 266, 268, 286, 503, 514], "q = (0, 1/2, 1/2)": [98, 100, 101, 119, 120, 121, 127, 127, 158, 159, 251, 253, 255, 267, 267, 287, 504, 515]}, "dispersion_cm-1": {"(ζ, 0, 0)": {"ζ = 0": [-95, 0, 0, 0, 76, 78, 80, 94, 128, 157, 160, 186, 196, 257, 266, 338, 450, 549], "ζ = 1/8*": [-101, 20, 36, 47, 76, 83, 86, 96, 128, 155, 162, 185, 194, 256, 264, 320, 455, 546], "ζ = 1/4*": [-118, 38, 68, 76, 92, 101, 102, 105, 125, 148, 164, 181, 189, 254, 260, 268, 468, 537], "ζ = 7/24*": [-120, 44, 75, 78, 103, 105, 111, 112, 124, 145, 164, 179, 186, 244, 253, 259, 474, 533], "ζ = 3/8*": [-112, 54, 73, 96, 108, 120, 122, 126, 129, 136, 159, 173, 180, 194, 252, 255, 486, 523], "ζ = 1/2": [40, 40, 66, 66, 115, 115, 118, 118, 141, 141, 154, 154, 173, 173, 252, 252, 505, 505]}, "(0, ζ, 0)": {"ζ = 0": [-95, 0, 0, 0, 76, 78, 80, 94, 128, 157, 160, 186, 196, 257, 266, 338, 450, 549], "ζ = 1/8*": [-95, 15, 17, 31, 77, 79, 81, 97, 131, 157, 160, 186, 196, 258, 270, 338, 451, 549], "ζ = 1/4*": [-95, 29, 32, 60, 75, 77, 91, 108, 132, 157, 160, 185, 196, 260, 282, 338, 451, 550], "ζ = 3/8*": [-94, 39, 43, 72, 74, 85, 98, 119, 127, 156, 160, 185, 195, 261, 295, 338, 451, 550], "ζ = 1/2": [-94, 43, 48, 70, 72, 99, 100, 119, 123, 156, 160, 185, 195, 262, 300, 338, 451, 550]}, "(0, 0, ζ)": {"ζ = 0": [-95, 0, 0, 0, 76, 78, 80, 94, 128, 157, 160, 186, 196, 257, 266, 338, 450, 549], "ζ = 1/8*": [-77, 25, 40, 60, 77, 96, 97, 118, 128, 157, 159, 182, 212, 257, 266, 333, 456, 547], "ζ = 1/4*": [-9, 48, 73, 79, 98, 102, 127, 141, 152, 160, 170, 191, 246, 257, 266, 317, 469, 540], "ζ = 3/8*": [65, 76, 79, 101, 110, 123, 128, 135, 151, 158, 202, 247, 256, 266, 276, 290, 487, 527], "ζ = 1/2": [74, 76, 100, 116, 120, 120, 128, 128, 147, 149, 250, 252, 255, 266, 268, 286, 503, 514]}}, "density_of_states": {"bin_width_cm-1": 40, "percent_of_modes": [1, 10, 22, 20, 7, 3, 14, 5, 1, 0, 0, 2, 6, 3], "percent_imaginary": 5.1}, "mean_frequency_cm-1": null, "zero_point_energy_meV_per_atom": null, "vibrational_entropy_J_per_K_mol_atoms": null, "isochoric_heat_capacity_J_per_K_mol_atoms": null}, "structure": {"cell": {"a": 4.439, "b": 5.799, "c": 3.898}, "sites": [["Fe", "2e", 0.25, 0, 0.2469], ["O", "2e", 0.25, 0, 0.7474], ["Te", "2f", 0.25, 0.5, 0.2504]], "relaxed_in": "r²SCAN+rVV10", "starting_structure": "a calculated one, made by putting other elements into a structure from the Materials Project or the Crystallography Open Database and relaxing it with the learned potential PET-OMat"}, "ground_state": {"method": "r²SCAN+rVV10", "program": "our DFT code", "energy_above_hull_meV_per_atom": 217, "magnetic_order": "antiferromagnetic", "kind_of_order_is_decided_in_this_method": false}, "notes_on_the_results": {"notes": ["The imaginary modes weren't calculated again with more k-points, although too few can make one where the bands are steep.", "There are imaginary modes at 5 of the 8 wavevectors that were calculated. The lowest calculated mode is 132i cm⁻¹ at q = (1/2, 1/2, 1/2). It has 88% of its kinetic energy on O and 11% on Fe, and moves the atoms mostly along a. O moves furthest. So in r²SCAN the crystal would distort at 0 K, but that functional can invent such a mode in a magnetic metal. In our test it gave a stable ferromagnet (hcp Co) a mode of about 250i cm⁻¹ in two codes, where PBEsol has a real one at 266 cm⁻¹.", "The sums over the modes don't count as values, since they need every mode to be real. With every imaginary mode, which is 5.1% of all, taken as a real one of the same size, the sums over the zone give a mean frequency of 191 cm⁻¹, a zero-point energy of 35.5 meV per atom, and at 298 K an entropy of 33.5 and a heat capacity of 22.7 J/(K·mol of atoms). The lowest gap in the spectrum runs from 338 to 450 cm⁻¹.", "The forces are those of its calculated antiferromagnetic order at 0 K.", "The remaining notes are on the crystal's structure and ground state.", "The crystal's structure is within 0.1 Å of space group Cmmm.", "The crystal's relaxation began in space group P4/nmm with 6 atoms in the primitive cell, and didn't keep that symmetry.", "Another structure of this formula, one from Alexandria in space group Pm, lies 73 meV per atom below the crystal.", "Against the structure on which the magnetic orders were first compared, the lowest one's relaxation strains the crystal by up to 7.1%.", "The magnetic order is in doubt, since the runs that ranked the orders may have filled the orbitals differently."]}, "run_times": {"this_property": ["Our DFT code, r²SCAN+rVV10 single point, 28 runs (spin-polarised): from 19 s (12 atoms, 480 k-points) to 3.0 min (24 atoms, 240 k-points) on 16 vCPUs (AMD EPYC), summing to 40 min.", "phonopy, phonon spectrum and thermal properties from given force constants (6 atoms): 1 s on 4 vCPUs (Intel Xeon).", "phonopy, phonon density of states from given force constants (6 atoms): 2 s on 4 vCPUs (Intel Xeon).", "phonopy, phonon dispersion from given force constants (6 atoms): 1 s on 4 vCPUs (Intel Xeon).", "Together these used 11 vCPU-hours."]}}